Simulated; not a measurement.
{"formula": "InBr", "space_group": "Cmcm", "property": "the electronic permittivity and Born charges in a chosen functional, on the same structure", "method": {"name": "the electrons' response, starting from the crystal as relaxed in r²SCAN+rVV10", "program": "our DFT code", "settings": {"functional": "r2scan"}, "run_in": "r²SCAN", "as_run": ["Our DFT code calculated the response to a field by perturbation theory in r²SCAN, on the structure from r²SCAN+rVV10."], "by_quantity": ["birefringence: r²SCAN, on the structure from r²SCAN+rVV10, of the electrons alone, at long wavelengths; in size", "electronic permittivity: r²SCAN, on the structure from r²SCAN+rVV10", "refractive index: r²SCAN, on the structure from r²SCAN+rVV10, of the electrons alone, at long wavelengths"], "in_general": "Perturbation theory in the chosen functional, with no U, gives the electrons' response to a uniform field, with local fields and exchange and correlation. The structure and magnetic order stay the ground state's, so a difference between functionals is the electrons' alone. Against about 20 crystals' measurements, the mean permittivity in PBEsol was typically 10% high, in r²SCAN 4% high and in HSE06 2% off, more at narrow gaps. Our DFT code, or in a repeat VASP, gives the permittivity and the Born charges, and our own scripts impose the crystal's symmetry and the charges' sum rule, and take square roots for the indices."}, "notes": ["Our DFT code calculated the response to a field by perturbation theory in r²SCAN, on the structure from r²SCAN+rVV10."], "values": {"electronic_permittivity_in_r²SCAN": 7.46, "refractive_index_in_r²SCAN": 2.731, "birefringence_in_r²SCAN": 0.365}, "structure": {"cell": {"a": 4.515, "b": 12.204, "c": 4.516}, "sites": [["In", "4c", 0, 0.1041, 0.25], ["Br", "4c", 0, 0.3482, 0.25]], "relaxed_in": "r²SCAN+rVV10", "starting_structure": "a measured one from the Crystallography Open Database"}, "notes_on_the_results": {"notes": ["Electronic permittivity ε∞, with the ions held: 6.43 along a, 7.54 along b and 8.41 along c, with a mean of 7.46. Well below the gap and above the vibrations, the mean gives a refractive index of 2.731, and the birefringence is 0.365.", "Born charges in e, as means over directions: In +2.41, Br −2.41."]}, "run_times": {"this_calculation": ["Our DFT code, r²SCAN single point (4 atoms, 200 k-points): 3 s on 4 vCPUs (AMD EPYC).", "Our DFT code, r²SCAN DFPT permittivity and Born charges with their ground state (4 atoms, 200 k-points, 1,200-point k-mesh for the field's response in a reduced basis): 3.0 min on 4 vCPUs (AMD EPYC).", "Together these used 12 vCPU-minutes."]}}